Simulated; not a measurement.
{"formula": "Ca8CuGa2", "space_group": "C2/m", "property": "electric field gradients and quadrupole couplings", "method": {"name": "r²SCAN", "program": "dft", "known_error": "In our tests on 74 crystals, 83 quadrupole couplings of various elements lay typically 10% from the measured ones, and within 25% four times in five, though small ones can be far off."}, "notes": ["The gradients are for atoms at rest. Vzz is the tensor's principal value of largest size. A coupling is the size of eQVzz/h, for the isotope's tabulated quadrupole moment Q (Stone, IAEA, INDC(NDS)-0833, 2021). A site's number counts its element's sites in the structure's order."], "caution": "Some of these results are doubtful; see the notes after them.", "structure": {"cell": {"a": 18.745, "b": 5.201, "c": 7.254, "beta": 108.02}, "sites": [["Ca", "4i", 0.0963, 0, 0.4429], ["Ca", "4i", 0.1652, 0, 0.9604], ["Ca", "4i", 0.2936, 0, 0.6893], ["Ca", "4i", 0.4688, 0, 0.2057], ["Cu", "2a", 0, 0, 0], ["Ga", "4i", 0.3171, 0, 0.2925]], "relaxed_in": "r²SCAN", "starting_structure": "a calculated one from the Alexandria database"}, "values": {"sites": {"Ca1": {"Vzz_1e21_V_per_m2": 1.87, "asymmetry": 0.77, "isotope": "43Ca", "quadrupole_coupling_size_MHz": 1.85, "highest_NQR_line_MHz": 0.37}, "Ca2": {"Vzz_1e21_V_per_m2": -0.63, "asymmetry": 0.36, "isotope": "43Ca", "quadrupole_coupling_size_MHz": 0.617, "highest_NQR_line_MHz": 0.13}, "Ca3": {"Vzz_1e21_V_per_m2": 0.85, "asymmetry": 0.58, "isotope": "43Ca", "quadrupole_coupling_size_MHz": 0.839, "highest_NQR_line_MHz": 0.173}, "Ca4": {"Vzz_1e21_V_per_m2": 1.68, "asymmetry": 0.79, "isotope": "43Ca", "quadrupole_coupling_size_MHz": 1.66, "highest_NQR_line_MHz": 0.332}, "Cu": {"Vzz_1e21_V_per_m2": 1.69, "asymmetry": 0.62, "Vzz_axis": "along b", "isotope": "63Cu", "quadrupole_coupling_size_MHz": 8.97, "highest_NQR_line_MHz": 4.76}, "Ga": {"Vzz_1e21_V_per_m2": -4.95, "asymmetry": 0.55, "isotope": "69Ga", "quadrupole_coupling_size_MHz": 20.5, "highest_NQR_line_MHz": 10.7}}}, "ground_state": {"method": "r²SCAN", "program": "dft", "energy_above_hull_meV_per_atom": 42, "magnetic_order": "none"}, "notes_on_the_results": {"notes": ["By Löwdin's projections, Cu's d orbitals hold 9.77 electrons, and dxy + dx²−y² − (dxz + dyz)/2 − dz² is 0.00, with z along the axis of Vzz. These counts move charge from anions to cations, so they compare only between sites with like neighbours, and to about 0.03 electron. A positive imbalance makes Vzz more positive, but uneven p orbitals, which aren't counted, often outweigh it.", "At Ca1, Ca2, Ca3, Ca4 and Ga, a coarser mesh of k-points may change the gradient by up to a quarter, or by 0.04 × 10²¹ V/m² where it is small."]}, "run_times": {"this_property": ["r²SCAN single point with electric field gradients, 2 runs (11 atoms): 15 s (315 k-points) and 22 s (576 k-points) on 16 vCPUs (AMD EPYC).", "r²SCAN single point (11 atoms, 315 k-points): 17 s on 16 vCPUs (AMD EPYC).", "Together these used 14 vCPU-minutes."]}}